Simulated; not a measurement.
{"material": "ZnO with Ga on 8.33% of the cation sites and compensating vacancies on 4.17% of the cation sites, stress-free", "series": ["ZnO with 4 X on cation sites and 2 cation vacancies, in a cell of 48 formula units, stress-free: the element X changes", "ZnO with 2n Ga on cation sites and n cation vacancies, in a cell of 48 formula units, stress-free: the number n changes"], "method": "Plane-wave PAW DFT in our DFT code, with static nuclei, in a neutral periodic cell of 48 formula units, Zn42Ga4O48. Structures were searched with the learned potential PET-MAD, which also proposed the steps, and relaxed on r²SCAN+rVV10's forces at the k-point (¼, ¼, ¼). Values in r²SCAN, PBEsol and LDA are each relaxed again in that functional, on its own lattice, and HSE06's are single points on the r²SCAN+rVV10 structures. Energies, gaps and charges are taken on four k-points that include Γ, after a search for lower electronic states, which also tries spin in the main method, and in the others if the gap is narrow. A gap is between the last filled and the first empty level there, a defect's included. The smooth cutoff is centred at 570 eV, or 510 eV in HSE06. The cell's size and c/a are free, and it keeps its hexagonal shape. The cations are in one fixed quasi-random arrangement. Coordinations are Hoppe's effective ones, with their weighted bond lengths. The dopants' and vacancies' sites aren't searched again in the reversed state, so it can differ in energy. Uniform reversal is a climbing elastic band on which the columns of atoms along c are held in step. The atoms are otherwise free. A barrier is its top over the starting state. That top wasn't tested for a second unstable direction, so a lower way may lie beside it. The polarisation is half the charge that a reversal moves along c, by Berry phases. Those phases, and the images' and the reversed state's energies, are at (¼, ¼, ¼). The steepest slope is the field along c at which the band's own path would run downhill throughout. Nothing is relaxed in a field, so it only estimates the intrinsic coercive field. Real films switch by nuclei and moving walls, at lower fields. The free path holds no atoms, and its barrier depends on the cell's size. It was searched with PET-MAD, on which its way between the saddles rests. The other methods have only the saddle that is highest in the main one.", "known_errors": ["The checks against measurements give mean differences, for r²SCAN+rVV10 unless another method is named. Our marks were set beforehand. A value's is in brackets, and changes between compositions or stresses have to be within 50% of their size, with 80% going the right way.", "The polarisation, against the remanent one of AlScN, AlBN, AlYN, AlGdN, GaScN and ZnMgO films: 7% off on 15 values (mark 10%); the changes are 37% off; 6 of 6 go the right way. This met our marks.", "The steepest slope of a uniform reversal's energy against its polarisation, in stress-free cells, against alloy films' coercive fields: 4.0 times as large on 9 values (mark 50%). This missed our marks. In clamped AlScN it's 6 times. Films switch by nuclei and moving walls.", "That slope's relative changes, against those of coercive fields: the changes are 39% off; 12 of 14 go the right way. This met our marks.", "Barriers have no measured values. Other dopants weren't checked, nor the effects of vacancies.", "VASP's r²SCAN+rVV10 differs by 1% on 6 barriers (of 228 meV per formula unit on average).", "In undoped crystals, on 24 barriers (of 409 meV per formula unit on average), the differences from the RPA are 3% for r²SCAN+rVV10, 4% for r²SCAN, 8% for PBEsol, 4% for LDA and 2% for HSE06.", "The free path is searched twice, the second time harder, and the lower sound one is kept. ", "Our DFT code warns that the Berry phases' mesh is coarse, but 2×2×4 k-points changed 7 polarisations by 0.2% at most.", "Another quasi-random arrangement of the dopants changed 12 uniform barriers by 4% on average, and 19 meV per formula unit at most."], "starting_state": {"r²SCAN+rVV10": {"a_A": 3.226, "c_A": 5.172, "c_over_a": 1.604, "mean_u": 0.3817, "least_and_most_buckling_of_a_column_A": [0.45, 0.69], "volume_per_cation_site_A3": 23.3, "by_element": {"Zn": {"coordination": 4.0, "bond_A": 1.964, "bader_charge_e": 1.29}, "Ga": {"coordination": 3.9, "bond_A": 1.854, "bader_charge_e": 1.91}, "O": {"coordination": 3.8, "bond_A": 1.951, "bader_charge_e": -1.29}}}, "gap_eV": {"r²SCAN+rVV10": 1.05, "HSE06": 2.32}}, "uniform_reversal": {"by the layered hexagonal structure": {"motion": "Each buckled layer flattens, and buckles the other way.", "barrier_meV_per_formula_unit": {"r²SCAN+rVV10": 81.3, "r²SCAN": 92.7, "PBEsol": 94.0, "LDA": 93.5, "HSE06": 105.1}, "polarisation_uC_per_cm2": {"r²SCAN+rVV10": 84.3, "r²SCAN": 83.8, "PBEsol": 84.5, "LDA": 87.1}, "steepest_slope_as_a_field_there_and_back_MV_per_cm": {"r²SCAN+rVV10": [15.2, 14.0], "r²SCAN": [16.9, 15.6], "PBEsol": [16.8, 15.6], "LDA": [17.1, 15.7]}, "reversed_state's_energy_meV_per_formula_unit": {"r²SCAN+rVV10": 1.1, "r²SCAN": 1.1, "PBEsol": 1.1, "LDA": 1.2}, "r²SCAN+rVV10": {"anions'_mean_travel_against_the_cations_A": 1.228, "effective_charge_of_an_anion_over_that_travel_e": -2.0, "images": {"charge_switched_uC_per_cm2": [0.0, 5.8, 13.3, 23.1, 37.1, 55.8, 80.0, 109.3, 129.6, 144.4, 155.1, 162.8, 168.6], "energy_meV_per_formula_unit": [0.0, 5.8, 21.2, 42.1, 64.1, 78.5, 81.6, 78.2, 64.0, 42.5, 21.9, 6.9, 1.1], "largest_force_left_eV_per_A": 0.04}}, "top": {"r²SCAN+rVV10": {"a_A": 3.407, "c_A": 4.424, "c_over_a": 1.298, "mean_u": 0.4946, "least_and_most_buckling_of_a_column_A": [0.01, 0.04], "volume_per_cation_site_A3": 22.23, "by_element": {"Zn": {"coordination": 4.4, "bond_A": 2.017, "bader_charge_e": 1.31}, "Ga": {"coordination": 4.5, "bond_A": 1.916, "bader_charge_e": 1.94}, "O": {"coordination": 4.2, "bond_A": 2.006, "bader_charge_e": -1.31}}}, "gap_eV": {"r²SCAN+rVV10": 1.37, "HSE06": 2.65}}}}, "lowest_free_path_found": {"search": "PET-MAD relaxed 10 paths, towards 1 reversed state. The one that was kept, by its r²SCAN+rVV10 top, began as the route by the layered hexagonal structure, taken by single columns. It has 17 high summits in PET-MAD, of which r²SCAN+rVV10 refined 1.", "barrier_meV_per_formula_unit": {"r²SCAN+rVV10": 49.3, "r²SCAN": 45.6, "PBEsol": 44.3, "LDA": 50.2, "HSE06": 40.7}, "r²SCAN+rVV10": {"barrier_eV_per_cell": 2.37, "barrier_over_the_lowest_uniform_one": 0.61, "columns_at_the_top": {"under a fifth of the way": 6, "on their way": 3, "over four fifths of the way": 15}}, "top": {"r²SCAN+rVV10": {"a_A": 3.251, "c_A": 5.17, "c_over_a": 1.591, "mean_u": 0.5429, "least_and_most_buckling_of_a_column_A": [-0.7, 0.63], "volume_per_cation_site_A3": 23.66, "by_element": {"Zn": {"coordination": 3.9, "bond_A": 1.962, "bader_charge_e": 1.3}, "Ga": {"coordination": 3.9, "bond_A": 1.853, "bader_charge_e": 1.92}, "O": {"coordination": 3.7, "bond_A": 1.949, "bader_charge_e": -1.29}}}, "gap_eV": {"r²SCAN+rVV10": 1.13, "HSE06": 2.43}}}, "changes": {"from": "ZnO, stress-free", "the barrier to uniform reversal by the layered hexagonal structure, in meV per formula unit": {"r²SCAN+rVV10": -26.3, "r²SCAN": -26.1, "PBEsol": -27.7, "LDA": -30.9, "HSE06": -26.1, "methods_agree_on_the_sign": "yes"}, "the barrier on the lowest free path found, in meV per formula unit": {"r²SCAN+rVV10": -17.6, "r²SCAN": -16.3, "PBEsol": -15.5, "LDA": -17.0, "HSE06": -15.0, "methods_agree_on_the_sign": "yes"}, "the polarisation that reverses by the layered hexagonal structure, in μC/cm²": {"r²SCAN+rVV10": -1.1, "r²SCAN": -1.1, "PBEsol": -1.1, "LDA": -1.2, "methods_agree_on_the_sign": "yes"}}, "r²SCAN+rVV10_structure_at_the_top_by_the_layered_hexagonal_structure": {"cell_A": [[10.221, 0.0, 0.0], [0.0, 11.802, 0.0], [0.0, 0.0, 8.847]], "fractional_positions": {"Zn": "0.9985 0.0003 0.9710; 0.1702 0.2461 0.9711; 0.9989 0.1674 0.2195; 0.1658 0.4149 0.2155; 0.0001 0.0009 0.4706; 0.1664 0.2490 0.4710; 0.9996 0.1670 0.7220; 0.1655 0.4153 0.7287; 0.9993 0.5015 0.9721; 0.1700 0.7494 0.9722; 0.0000 0.6689 0.2201; 0.1669 0.9184 0.2151; 0.0013 0.5019 0.4706; 0.1659 0.7523 0.4718; 0.0007 0.6683 0.7226; 0.1675 0.9181 0.7274; 0.3381 0.0014 0.9719; 0.5014 0.2486 0.9694; 0.3410 0.1704 0.2344; 0.5026 0.4099 0.2335; 0.3398 0.1700 0.7062; 0.3350 0.5023 0.9789; 0.5008 0.7486 0.9714; 0.3397 0.6719 0.2371; 0.5024 0.9097 0.2343; 0.3383 0.6706 0.7089; 0.5013 0.9083 0.7081; 0.6618 0.0016 0.9698; 0.8290 0.2469 0.9699; 0.6602 0.1681 0.2392; 0.8340 0.4157 0.2189; 0.6654 0.9993 0.4712; 0.8344 0.2488 0.4709; 0.6604 0.1685 0.7005; 0.8345 0.4153 0.7225; 0.6650 0.5003 0.9695; 0.8304 0.7494 0.9660; 0.8304 0.9177 0.2191; 0.6702 0.4968 0.4706; 0.8357 0.7515 0.4752; 0.6601 0.6680 0.7027; 0.8305 0.9178 0.7220", "Ga": "0.3336 0.0000 0.4703; 0.4988 0.4138 0.7090; 0.3306 0.5000 0.4682; 0.6644 0.6673 0.2362", "O": "0.9993 0.9990 0.2191; 0.1687 0.2499 0.2185; 0.0013 0.1669 0.4669; 0.1724 0.4184 0.4689; 0.9999 0.9993 0.7174; 0.1673 0.2508 0.7183; 0.0006 0.1669 0.9693; 0.1692 0.4177 0.9705; 0.0009 0.5008 0.2196; 0.1687 0.7514 0.2198; 0.0009 0.6679 0.4669; 0.1725 0.9193 0.4683; 0.0009 0.5010 0.7180; 0.1677 0.7509 0.7190; 0.0005 0.6682 0.9705; 0.1693 0.9183 0.9691; 0.3343 0.9999 0.2337; 0.5008 0.2529 0.1984; 0.3226 0.1562 0.4704; 0.4934 0.4299 0.4858; 0.3346 0.9991 0.7030; 0.4996 0.2589 0.7308; 0.3330 0.1634 0.9638; 0.4974 0.4219 0.9496; 0.3373 0.4976 0.2362; 0.5083 0.7442 0.2047; 0.3196 0.6549 0.4702; 0.4924 0.9258 0.4672; 0.3368 0.4959 0.7054; 0.5015 0.7462 0.7365; 0.3312 0.6635 0.9713; 0.4971 0.9163 0.9707; 0.6649 0.9996 0.2177; 0.8315 0.2507 0.2150; 0.6765 0.1626 0.4708; 0.8368 0.4160 0.4676; 0.6637 0.9982 0.7182; 0.8337 0.2508 0.7205; 0.6667 0.1650 0.9625; 0.8325 0.4179 0.9685; 0.6630 0.5039 0.2194; 0.8258 0.7469 0.2161; 0.6794 0.6602 0.4519; 0.8353 0.9156 0.4675; 0.6600 0.4967 0.7154; 0.8296 0.7471 0.7191; 0.6699 0.6631 0.9826; 0.8327 0.9160 0.9684"}}, "run_times": ["one route's r²SCAN+rVV10 relaxations and elastic bands in our DFT code, with starts and steps from PET-MAD (94 atoms): 593 s on 8 vCPUs (AMD EPYC 9755).", "a search for paths with PET-MAD, and its r²SCAN+rVV10 saddles in our DFT code, 2 runs (94 atoms): 2,056 to 3,451 s each on 16 vCPUs (AMD EPYC 9755, Intel Xeon 6975P-C).", "r²SCAN+rVV10 single points in our DFT code, with a search for lower electronic states and Bader charges (94 atoms): 555 s on 8 vCPUs (AMD EPYC 9755).", "the phases, bands and saddle relaxed again in r²SCAN, in our DFT code, with steps from PET-MAD (94 atoms): 564 s on 8 vCPUs (AMD EPYC 9755).", "r²SCAN single points in our DFT code, with a search for lower electronic states (94 atoms): 175 s on 8 vCPUs (AMD EPYC 9755).", "the phases, bands and saddle relaxed again in PBEsol, in our DFT code, with steps from PET-MAD (94 atoms): 506 s on 8 vCPUs (AMD EPYC 9755).", "PBEsol single points in our DFT code, with a search for lower electronic states (94 atoms): 500 s on 8 vCPUs (AMD EPYC 9755).", "the phases, bands and saddle relaxed again in LDA, in our DFT code, with steps from PET-MAD (94 atoms): 453 s on 8 vCPUs (AMD EPYC 9755).", "LDA single points in our DFT code, with a search for lower electronic states (94 atoms): 243 s on 8 vCPUs (AMD EPYC 9755).", "HSE06 single points in our DFT code, with a search for lower electronic states (94 atoms): 58 s on one H100.", "r²SCAN+rVV10 single points in our DFT code, with a search for lower electronic states and Berry phases (94 atoms): 213 s on 8 vCPUs (AMD EPYC 9755).", "r²SCAN single points in our DFT code, with a search for lower electronic states and Berry phases (94 atoms): 209 s on 8 vCPUs (AMD EPYC 9755).", "PBEsol single points in our DFT code, with a search for lower electronic states and Berry phases (94 atoms): 149 s on 8 vCPUs (AMD EPYC 9755).", "LDA single points in our DFT code, with a search for lower electronic states and Berry phases (94 atoms): 126 s on 8 vCPUs (AMD EPYC 9755)."]}